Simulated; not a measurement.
{"material": "amorphous Si₀.₈Al₀.₂N₁.₂₇ on 4H-SiC", "family": "amorphous insulators on GaN and silicon carbide", "design": {"channel": "4H-SiC", "host": "Si", "guest": "Al", "share": 0.2, "nitrogen": 1}, "what": "one periodic stack of amorphous Si₀.₈Al₀.₂N₁.₂₇ and 4H-SiC(0001), with two interfaces", "formula": "Al12C120H24N84Si168", "method": "Quenched from the melt with the learned potential PET-MAD, and partly relaxed in r²SCAN with the channel's inner planes held. The barriers use this stack's line-up, HSE06 edges for the channel, and dielectric-dependent PBE0 edges for the vibrating glass. The channel is two mirrored halves, whose backs are capped with hydrogen and face each other across a gap.", "check_against_measurements": {"summary": "Barriers for holes were compared with 18 photoemission values from three groups, mostly of simple oxides on GaN. A change of insulator within one group's values was 0.63 eV off, against 1.03 eV for predicting no change, but among the metal oxides alone it was hardly better than predicting no change. Barriers for electrons failed the same check (1.6 eV off, no better than no change), and oxynitrides, the interface's own dipole and the other properties are unchecked.", "properties": {"barrier for holes": {"bar": "missed, with an error in a change of 0.63 eV, where 0.5 was allowed and predicting no change gives 1.03", "least_change_taken_as_resolved": "0.65 eV"}}, "failed": {"barrier for electrons": "an error in a change of 1.63 eV, against a bar of 0.50 and 1.60 for predicting no change"}}, "known_limit": "Against 12 measured cases on GaN and SiC, ten of this method's conduction edges were within about 0.8 eV, as often high as low. MgO's was about 3 eV too low, and that of an oxide of Al and Ti 1.5 eV too high. So a change in the barrier for electrons between insulators was no better than predicting none.", "caveats": ["By our own rule, a cell is partly crystallised if its cations' strongest Bragg peak is over half a perfect crystal's. Glassy ones have 0.15 to 0.4 of it, and some lie between.", "The hybrid's gaps of these glasses can miss those of real films by about 2 eV either way. Silica's is 9.9 eV against a measured 8.9 (Afanas'ev and Stesmans, 2000), and MgO's barriers on GaN are 2.3 eV for holes and 0.1 for electrons, against a measured 1.2 and 2.8 (Supardan and colleagues, 2019)."], "quench_ps": 13.8, "partly_crystallised": false, "strongest_bragg_peak_of_the_cations": 0.206, "barriers_ev": {"electrons": 0.873, "holes": 0.894}, "r2scan_gap_at_one_k_point_ev": 2.159, "largest_force_left_ev_angstrom": 0.029, "structure_from_learned_potential": {"lattice_angstrom": [[9.228, 5.328, 0.0], [-9.228, 5.328, 0.0], [0.0, 0.0, 46.444]], "sites_fractional": [["Si", 0.994, 0.501, 0.5921], ["Si", 0.1623, 0.8329, 0.5924], ["Si", 0.0073, 0.0146, 0.5897], ["Si", 0.1785, 0.3486, 0.5886], ["Si", 0.3337, 0.6743, 0.5897], ["Si", 0.3354, 0.1717, 0.5892], ["Si", 0.5094, 0.5175, 0.5905], ["Si", 0.676, 0.848, 0.5902], ["Si", 0.4946, 0.0014, 0.5911], ["Si", 0.6605, 0.3324, 0.5905], ["Si", 0.8326, 0.674, 0.5893], ["Si", 0.8343, 0.1731, 0.5892], ["C", 0.1627, 0.6681, 0.5774], ["C", 0.3292, 0.0007, 0.5767], ["C", 0.1725, 0.1765, 0.5756], ["C", 0.3414, 0.5134, 0.5754], ["C", 0.5032, 0.8403, 0.5774], ["C", 0.5009, 0.3423, 0.5772], ["C", 0.6717, 0.6786, 0.5757], ["C", 0.8389, 0.01, 0.5758], ["C", 0.664, 0.1678, 0.5764], ["C", 0.8299, 0.5023, 0.577], ["C", 0.0024, 0.8413, 0.5776], ["C", 0.0034, 0.3405, 0.5774], ["Si", 0.1654, 0.6665, 0.5364], ["Si", 0.332, 0.9993, 0.5361], ["Si", 0.1677, 0.168, 0.5354], ["Si", 0.3349, 0.5025, 0.5354], ["Si", 0.5007, 0.8347, 0.5363], ["Si", 0.5004, 0.3352, 0.5362], ["Si", 0.6673, 0.6685, 0.5355], ["Si", 0.8341, 0.0015, 0.5355], ["Si", 0.6657, 0.1663, 0.536], ["Si", 0.8326, 0.5, 0.5362], ["Si", 0.0011, 0.8349, 0.5364], ["Si", 0.0005, 0.3351, 0.5362], ["C", 0.1667, 0.5, 0.5224], ["C", 0.3333, 0.8333, 0.5224], ["C", 0.1667, 1.0, 0.5224], ["C", 0.3333, 0.3333, 0.5224], ["C", 0.5, 0.6667, 0.5224], ["C", 0.5, 0.1667, 0.5224], ["C", 0.6667, 0.5, 0.5224], ["C", 0.8333, 0.8333, 0.5224], ["C", 0.6667, 1.0, 0.5224], ["C", 0.8333, 0.3333, 0.5224], ["C", 0.0, 0.6667, 0.5224], ["C", 0.0, 0.1667, 0.5224], ["Si", 0.1667, 0.5, 0.4816], ["Si", 0.3333, 0.8333, 0.4816], ["Si", 0.1667, 1.0, 0.4816], ["Si", 0.3333, 0.3333, 0.4816], ["Si", 0.5, 0.6667, 0.4816], ["Si", 0.5, 0.1667, 0.4816], ["Si", 0.6667, 0.5, 0.4816], ["Si", 0.8333, 0.8333, 0.4816], ["Si", 0.6667, 1.0, 0.4816], ["Si", 0.8333, 0.3333, 0.4816], ["Si", 0.0, 0.6667, 0.4816], ["Si", 0.0, 0.1667, 0.4816], ["C", 0.1667, 0.6667, 0.468], ["C", 0.3333, 0.0, 0.468], ["C", 0.1667, 0.1667, 0.468], ["C", 0.3333, 0.5, 0.468], ["C", 0.5, 0.8333, 0.468], ["C", 0.5, 0.3333, 0.468], ["C", 0.6667, 0.6667, 0.468], ["C", 0.8333, 0.0, 0.468], ["C", 0.6667, 0.1667, 0.468], ["C", 0.8333, 0.5, 0.468], ["C", 0.0, 0.8333, 0.468], ["C", 0.0, 0.3333, 0.468], ["Si", 0.1667, 0.6667, 0.4274], ["Si", 0.3333, 0.0, 0.4274], ["Si", 0.1667, 0.1667, 0.4274], ["Si", 0.3333, 0.5, 0.4274], ["Si", 0.5, 0.8333, 0.4274], ["Si", 0.5, 0.3333, 0.4274], ["Si", 0.6667, 0.6667, 0.4274], ["Si", 0.8333, 0.0, 0.4274], ["Si", 0.6667, 0.1667, 0.4274], ["Si", 0.8333, 0.5, 0.4274], ["Si", 0.0, 0.8333, 0.4274], ["Si", 0.0, 0.3333, 0.4274], ["C", 1.0, 0.5, 0.414], ["C", 0.1667, 0.8333, 0.414], ["C", 0.0, 0.0, 0.414], ["C", 0.1667, 0.3333, 0.414], ["C", 0.3333, 0.6667, 0.414], ["C", 0.3333, 0.1667, 0.414], ["C", 0.5, 0.5, 0.414], ["C", 0.6667, 0.8333, 0.414], ["C", 0.5, 1.0, 0.414], ["C", 0.6667, 0.3333, 0.414], ["C", 0.8333, 0.6667, 0.414], ["C", 0.8333, 0.1667, 0.414], ["Si", 1.0, 0.5, 0.3732], ["Si", 0.1667, 0.8333, 0.3732], ["Si", 0.0, 0.0, 0.3732], ["Si", 0.1667, 0.3333, 0.3732], ["Si", 0.3333, 0.6667, 0.3732], ["Si", 0.3333, 0.1667, 0.3732], ["Si", 0.5, 0.5, 0.3732], ["Si", 0.6667, 0.8333, 0.3732], ["Si", 0.5, 1.0, 0.3732], ["Si", 0.6667, 0.3333, 0.3732], ["Si", 0.8333, 0.6667, 0.3732], ["Si", 0.8333, 0.1667, 0.3732], ["C", 0.1667, 0.6667, 0.3596], ["C", 0.3333, 0.0, 0.3596], ["C", 0.1667, 0.1667, 0.3596], ["C", 0.3333, 0.5, 0.3596], ["C", 0.5, 0.8333, 0.3596], ["C", 0.5, 0.3333, 0.3596], ["C", 0.6667, 0.6667, 0.3596], ["C", 0.8333, 0.0, 0.3596], ["C", 0.6667, 0.1667, 0.3596], ["C", 0.8333, 0.5, 0.3596], ["C", 0.0, 0.8333, 0.3596], ["C", 0.0, 0.3333, 0.3596], ["H", 0.1667, 0.6667, 0.3366], ["H", 0.3333, 0.0, 0.3366], ["H", 0.1667, 0.1667, 0.3366], ["H", 0.3333, 0.5, 0.3366], ["H", 0.5, 0.8333, 0.3366], ["H", 0.5, 0.3333, 0.3366], ["H", 0.6667, 0.6667, 0.3366], ["H", 0.8333, 0.0, 0.3366], ["H", 0.6667, 0.1667, 0.3366], ["H", 0.8333, 0.5, 0.3366], ["H", 0.0, 0.8333, 0.3366], ["H", 0.0, 0.3333, 0.3366], ["Si", 0.9964, 0.505, 0.9989], ["Si", 0.1725, 0.8324, 0.9988], ["Si", 0.9996, 0.0005, 0.9998], ["Si", 0.1619, 0.3289, 0.0001], ["Si", 0.3281, 0.6585, 0.9988], ["Si", 0.3353, 0.1609, 0.9992], ["Si", 0.4932, 0.4934, 0.9995], ["Si", 0.6638, 0.8356, 0.9996], ["Si", 0.5035, 0.0017, 0.0001], ["Si", 0.6683, 0.3404, 0.0001], ["Si", 0.8321, 0.6721, 0.0005], ["Si", 0.8334, 0.1678, 0.0002], ["C", 0.1661, 0.665, 0.0132], ["C", 0.3345, 0.9976, 0.0136], ["C", 0.1678, 0.1649, 0.0128], ["C", 0.33, 0.4962, 0.0135], ["C", 0.4957, 0.83, 0.0127], ["C", 0.4979, 0.3308, 0.0138], ["C", 0.6615, 0.6658, 0.0128], ["C", 0.8325, 0.0001, 0.0145], ["C", 0.668, 0.1704, 0.0132], ["C", 0.8333, 0.5045, 0.0139], ["C", 0.0039, 0.8353, 0.0127], ["C", 0.9985, 0.3362, 0.0128], ["Si", 0.1666, 0.6664, 0.0539], ["Si", 0.3334, 0.9995, 0.0541], ["Si", 0.167, 0.1663, 0.0538], ["Si", 0.3327, 0.4994, 0.0541], ["Si", 0.499, 0.8324, 0.0538], ["Si", 0.4995, 0.3328, 0.0542], ["Si", 0.6655, 0.6665, 0.0538], ["Si", 0.8332, 0.9999, 0.0543], ["Si", 0.667, 0.1674, 0.054], ["Si", 0.8336, 0.5008, 0.0543], ["Si", 0.0011, 0.8339, 0.0538], ["Si", 0.9997, 0.3341, 0.0538], ["C", 0.1667, 0.5, 0.0676], ["C", 0.3333, 0.8333, 0.0676], ["C", 0.1667, 1.0, 0.0676], ["C", 0.3333, 0.3333, 0.0676], ["C", 0.5, 0.6667, 0.0676], ["C", 0.5, 0.1667, 0.0676], ["C", 0.6667, 0.5, 0.0676], ["C", 0.8333, 0.8333, 0.0676], ["C", 0.6667, 1.0, 0.0676], ["C", 0.8333, 0.3333, 0.0676], ["C", 0.0, 0.6667, 0.0676], ["C", 0.0, 0.1667, 0.0676], ["Si", 0.1667, 0.5, 0.1084], ["Si", 0.3333, 0.8333, 0.1084], ["Si", 0.1667, 1.0, 0.1084], ["Si", 0.3333, 0.3333, 0.1084], ["Si", 0.5, 0.6667, 0.1084], ["Si", 0.5, 0.1667, 0.1084], ["Si", 0.6667, 0.5, 0.1084], ["Si", 0.8333, 0.8333, 0.1084], ["Si", 0.6667, 1.0, 0.1084], ["Si", 0.8333, 0.3333, 0.1084], ["Si", 0.0, 0.6667, 0.1084], ["Si", 0.0, 0.1667, 0.1084], ["C", 0.1667, 0.6667, 0.122], ["C", 0.3333, 0.0, 0.122], ["C", 0.1667, 0.1667, 0.122], ["C", 0.3333, 0.5, 0.122], ["C", 0.5, 0.8333, 0.122], ["C", 0.5, 0.3333, 0.122], ["C", 0.6667, 0.6667, 0.122], ["C", 0.8333, 0.0, 0.122], ["C", 0.6667, 0.1667, 0.122], ["C", 0.8333, 0.5, 0.122], ["C", 0.0, 0.8333, 0.122], ["C", 0.0, 0.3333, 0.122], ["Si", 0.1667, 0.6667, 0.1627], ["Si", 0.3333, 0.0, 0.1627], ["Si", 0.1667, 0.1667, 0.1627], ["Si", 0.3333, 0.5, 0.1627], ["Si", 0.5, 0.8333, 0.1627], ["Si", 0.5, 0.3333, 0.1627], ["Si", 0.6667, 0.6667, 0.1627], ["Si", 0.8333, 0.0, 0.1627], ["Si", 0.6667, 0.1667, 0.1627], ["Si", 0.8333, 0.5, 0.1627], ["Si", 0.0, 0.8333, 0.1627], ["Si", 0.0, 0.3333, 0.1627], ["C", 1.0, 0.5, 0.1761], ["C", 0.1667, 0.8333, 0.1761], ["C", 0.0, 0.0, 0.1761], ["C", 0.1667, 0.3333, 0.1761], ["C", 0.3333, 0.6667, 0.1761], ["C", 0.3333, 0.1667, 0.1761], ["C", 0.5, 0.5, 0.1761], ["C", 0.6667, 0.8333, 0.1761], ["C", 0.5, 1.0, 0.1761], ["C", 0.6667, 0.3333, 0.1761], ["C", 0.8333, 0.6667, 0.1761], ["C", 0.8333, 0.1667, 0.1761], ["Si", 1.0, 0.5, 0.2169], ["Si", 0.1667, 0.8333, 0.2169], ["Si", 0.0, 0.0, 0.2169], ["Si", 0.1667, 0.3333, 0.2169], ["Si", 0.3333, 0.6667, 0.2169], ["Si", 0.3333, 0.1667, 0.2169], ["Si", 0.5, 0.5, 0.2169], ["Si", 0.6667, 0.8333, 0.2169], ["Si", 0.5, 1.0, 0.2169], ["Si", 0.6667, 0.3333, 0.2169], ["Si", 0.8333, 0.6667, 0.2169], ["Si", 0.8333, 0.1667, 0.2169], ["C", 0.1667, 0.6667, 0.2304], ["C", 0.3333, 0.0, 0.2304], ["C", 0.1667, 0.1667, 0.2304], ["C", 0.3333, 0.5, 0.2304], ["C", 0.5, 0.8333, 0.2304], ["C", 0.5, 0.3333, 0.2304], ["C", 0.6667, 0.6667, 0.2304], ["C", 0.8333, 0.0, 0.2304], ["C", 0.6667, 0.1667, 0.2304], ["C", 0.8333, 0.5, 0.2304], ["C", 0.0, 0.8333, 0.2304], ["C", 0.0, 0.3333, 0.2304], ["H", 0.1667, 0.6667, 0.2535], ["H", 0.3333, 0.0, 0.2535], ["H", 0.1667, 0.1667, 0.2535], ["H", 0.3333, 0.5, 0.2535], ["H", 0.5, 0.8333, 0.2535], ["H", 0.5, 0.3333, 0.2535], ["H", 0.6667, 0.6667, 0.2535], ["H", 0.8333, 0.0, 0.2535], ["H", 0.6667, 0.1667, 0.2535], ["H", 0.8333, 0.5, 0.2535], ["H", 0.0, 0.8333, 0.2535], ["H", 0.0, 0.3333, 0.2535], ["N", 0.0973, 0.1191, 0.8237], ["Al", 0.43, 0.0763, 0.7735], ["Si", 0.3561, 0.8516, 0.8228], ["Si", 0.8608, 0.0394, 0.6404], ["N", 0.5032, 0.3032, 0.9144], ["N", 0.0189, 0.7365, 0.7504], ["Si", 0.3062, 0.4633, 0.9486], ["Si", 0.6171, 0.8426, 0.8069], ["Si", 0.9674, 0.6575, 0.6415], ["N", 0.1466, 0.795, 0.6306], ["N", 0.1954, 0.3855, 0.7233], ["N", 0.5624, 0.6849, 0.8252], ["N", 0.4776, 0.1473, 0.6791], ["Si", 0.1014, 0.4797, 0.7294], ["Si", 0.0291, 0.3061, 0.7776], ["Si", 0.6921, 0.1002, 0.8219], ["Al", 0.5744, 0.3944, 0.7339], ["N", 0.9827, 0.001, 0.9623], ["N", 0.519, 0.0069, 0.9626], ["Al", 0.2022, 0.9068, 0.8801], ["Si", 0.4961, 0.3222, 0.95], ["N", 0.3324, 0.6747, 0.6273], ["Si", 0.3229, 0.8223, 0.6431], ["N", 0.6329, 0.2517, 0.7301], ["N", 0.8889, 0.0392, 0.6781], ["N", 0.9684, 0.4268, 0.8815], ["N", 0.2103, 0.8321, 0.9615], ["N", 0.7184, 0.8723, 0.6276], ["Si", 0.1446, 0.2946, 0.8313], ["Si", 0.1273, 0.5562, 0.8009], ["N", 0.8582, 0.9892, 0.8693], ["Si", 0.3077, 0.6479, 0.6925], ["Si", 0.475, 0.1527, 0.6423], ["Al", 0.4608, 0.671, 0.7563], ["N", 0.6822, 0.0434, 0.9114], ["Si", 0.6735, 0.0148, 0.9487], ["Si", 0.7883, 0.653, 0.6939], ["N", 0.8532, 0.193, 0.762], ["N", 0.3625, 0.2137, 0.783], ["N", 0.4001, 0.7193, 0.7244], ["N", 0.9172, 0.4401, 0.7291], ["N", 0.821, 0.8539, 0.9145], ["N", 0.8414, 0.7415, 0.8311], ["N", 0.7792, 0.4377, 0.7722], ["Si", 0.826, 0.5311, 0.949], ["N", 0.8194, 0.5344, 0.9122], ["N", 0.0261, 0.7194, 0.8699], ["Si", 0.7524, 0.9381, 0.7028], ["N", 0.9498, 0.4872, 0.6299], ["N", 0.0737, 0.9497, 0.7795], ["N", 0.6021, 0.8412, 0.7703], ["Si", 0.9479, 0.6604, 0.8365], ["Si", 0.9247, 0.1787, 0.876], ["Si", 0.1966, 0.2044, 0.6372], ["Al", 0.3682, 0.7961, 0.8894], ["N", 0.5286, 0.5667, 0.6276], ["N", 0.5442, 0.9315, 0.8238], ["Si", 0.8183, 0.349, 0.86], ["N", 0.455, 0.456, 0.9625], ["Si", 0.8799, 0.5699, 0.7468], ["Al", 0.9339, 0.4751, 0.6896], ["N", 0.8332, 0.4711, 0.8344], ["Si", 0.0553, 0.0797, 0.6899], ["N", 0.2959, 0.6162, 0.9614], ["Al", 0.9121, 0.9515, 0.8306], ["N", 0.713, 0.7437, 0.6796], ["N", 0.9893, 0.5386, 0.9617], ["N", 0.0011, 0.1593, 0.9123], ["N", 0.333, 0.1713, 0.627], ["N", 0.1447, 0.0379, 0.8904], ["N", 0.324, 0.4095, 0.8216], ["Si", 0.1657, 0.6579, 0.9481], ["N", 0.7407, 0.5715, 0.7259], ["Si", 0.6613, 0.6076, 0.837], ["N", 0.8329, 0.1748, 0.6269], ["N", 0.3636, 0.1496, 0.9622], ["N", 0.7957, 0.9937, 0.8049], ["N", 0.0247, 0.0624, 0.6266], ["Si", 0.4364, 0.3912, 0.7971], ["N", 0.5899, 0.5397, 0.8736], ["N", 0.1275, 0.5564, 0.6964], ["N", 0.307, 0.669, 0.8101], ["N", 0.0558, 0.672, 0.8069], ["Al", 0.5518, 0.1414, 0.901], ["N", 0.8306, 0.6816, 0.6266], ["N", 0.3026, 0.9129, 0.7935], ["N", 0.7902, 0.2955, 0.6771], ["Si", 0.9712, 0.986, 0.8976], ["N", 0.1113, 0.29, 0.8673], ["Si", 0.637, 0.1765, 0.6964], ["N", 0.5277, 0.7602, 0.8975], ["Si", 0.783, 0.3026, 0.7509], ["N", 0.9125, 0.6296, 0.6771], ["Si", 0.6434, 0.4282, 0.8936], ["Si", 0.1216, 0.818, 0.7825], ["Al", 0.2026, 0.2371, 0.897], ["Al", 0.1619, 0.4753, 0.8867], ["Si", 0.3589, 0.989, 0.9473], ["Si", 0.4398, 0.8949, 0.7137], ["Si", 0.8025, 0.3105, 0.6409], ["N", 0.3295, 0.5879, 0.8652], ["Si", 0.2862, 0.3381, 0.7483], ["Si", 0.6946, 0.7112, 0.6417], ["N", 0.3844, 0.9941, 0.7338], ["N", 0.6719, 0.3782, 0.9636], ["Si", 0.3774, 0.5867, 0.8307], ["N", 0.8392, 0.9398, 0.735], ["N", 0.6567, 0.2933, 0.8757], ["N", 0.137, 0.2324, 0.7696], ["N", 0.1648, 0.6452, 0.9108], ["Si", 0.3597, 0.5358, 0.6393], ["N", 0.8352, 0.1591, 0.9627], ["N", 0.5997, 0.4575, 0.8134], ["Si", 0.6993, 0.8998, 0.8977], ["N", 0.4557, 0.9886, 0.6281], ["Si", 0.9883, 0.5882, 0.8948], ["N", 0.6777, 0.8559, 0.9622], ["N", 0.6412, 0.2929, 0.6274], ["N", 0.3201, 0.8701, 0.8573], ["N", 0.0532, 0.3708, 0.8128], ["N", 0.3806, 0.3045, 0.719], ["N", 0.4395, 0.4855, 0.7645], ["Si", 0.7099, 0.3865, 0.8066], ["Si", 0.2896, 0.3711, 0.695], ["N", 0.3713, 0.9695, 0.9103], ["N", 0.1209, 0.0059, 0.7114], ["Si", 0.7756, 0.9934, 0.7654], ["Si", 0.8256, 0.8382, 0.9509], ["N", 0.3557, 0.8168, 0.6789], ["N", 0.6304, 0.0026, 0.7048], ["N", 0.3094, 0.444, 0.911], ["N", 0.8286, 0.686, 0.9631], ["Si", 0.4581, 0.581, 0.8879], ["Al", 0.0025, 0.9038, 0.7424], ["Si", 0.9917, 0.1639, 0.9497], ["N", 0.1166, 0.4896, 0.7661], ["Si", 0.1719, 0.1206, 0.7911], ["N", 0.1906, 0.2232, 0.6734], ["N", 0.1482, 0.3144, 0.9622], ["N", 0.3588, 0.5301, 0.6761], ["Al", 0.3338, 0.0998, 0.7092], ["N", 0.81, 0.1908, 0.8498], ["N", 0.2259, 0.369, 0.6247], ["N", 0.6348, 0.1994, 0.8026]]}, "structure_after_r2scan": {"lattice_angstrom": [[9.228, 5.328, 0.0], [-9.228, 5.328, 0.0], [0.0, 0.0, 46.444]], "sites_fractional": [["Si", 0.9928, 0.4964, 0.592], ["Si", 0.1617, 0.8287, 0.5925], ["Si", 0.0065, 0.0103, 0.5896], ["Si", 0.1774, 0.3439, 0.5888], ["Si", 0.3327, 0.6692, 0.5898], ["Si", 0.335, 0.1678, 0.5893], ["Si", 0.5087, 0.5131, 0.5905], ["Si", 0.6751, 0.8435, 0.5904], ["Si", 0.4935, 0.9967, 0.5911], ["Si", 0.6594, 0.3278, 0.5907], ["Si", 0.832, 0.6702, 0.5895], ["Si", 0.8335, 0.1684, 0.5892], ["C", 0.1627, 0.6648, 0.5774], ["C", 0.3292, 0.9977, 0.5767], ["C", 0.1718, 0.1727, 0.5756], ["C", 0.3403, 0.5089, 0.5755], ["C", 0.5024, 0.8359, 0.5775], ["C", 0.5004, 0.3387, 0.5773], ["C", 0.6711, 0.6749, 0.5758], ["C", 0.8379, 0.0059, 0.5757], ["C", 0.6638, 0.1645, 0.5764], ["C", 0.8292, 0.4992, 0.5772], ["C", 0.0018, 0.8376, 0.5777], ["C", 0.0027, 0.3367, 0.5774], ["Si", 0.1653, 0.6659, 0.5364], ["Si", 0.3318, 0.9988, 0.5361], ["Si", 0.1677, 0.1675, 0.5354], ["Si", 0.3349, 0.5019, 0.5354], ["Si", 0.5008, 0.834, 0.5363], ["Si", 0.5004, 0.3348, 0.5362], ["Si", 0.6673, 0.668, 0.5356], ["Si", 0.8339, 0.0008, 0.5355], ["Si", 0.6656, 0.1656, 0.5359], ["Si", 0.8323, 0.4994, 0.5363], ["Si", 0.0011, 0.8344, 0.5363], ["Si", 0.0006, 0.3345, 0.5362], ["C", 0.1667, 0.5, 0.5224], ["C", 0.3333, 0.8333, 0.5224], ["C", 0.1667, 1.0, 0.5224], ["C", 0.3333, 0.3333, 0.5224], ["C", 0.5, 0.6667, 0.5224], ["C", 0.5, 0.1667, 0.5224], ["C", 0.6667, 0.5, 0.5224], ["C", 0.8333, 0.8333, 0.5224], ["C", 0.6667, 1.0, 0.5224], ["C", 0.8333, 0.3333, 0.5224], ["C", 0.0, 0.6667, 0.5224], ["C", 0.0, 0.1667, 0.5224], ["Si", 0.1667, 0.5, 0.4816], ["Si", 0.3333, 0.8333, 0.4816], ["Si", 0.1667, 1.0, 0.4816], ["Si", 0.3333, 0.3333, 0.4816], ["Si", 0.5, 0.6667, 0.4816], ["Si", 0.5, 0.1667, 0.4816], ["Si", 0.6667, 0.5, 0.4816], ["Si", 0.8333, 0.8333, 0.4816], ["Si", 0.6667, 1.0, 0.4816], ["Si", 0.8333, 0.3333, 0.4816], ["Si", 0.0, 0.6667, 0.4816], ["Si", 0.0, 0.1667, 0.4816], ["C", 0.1667, 0.6667, 0.468], ["C", 0.3333, 0.0, 0.468], ["C", 0.1667, 0.1667, 0.468], ["C", 0.3333, 0.5, 0.468], ["C", 0.5, 0.8333, 0.468], ["C", 0.5, 0.3333, 0.468], ["C", 0.6667, 0.6667, 0.468], ["C", 0.8333, 0.0, 0.468], ["C", 0.6667, 0.1667, 0.468], ["C", 0.8333, 0.5, 0.468], ["C", 0.0, 0.8333, 0.468], ["C", 0.0, 0.3333, 0.468], ["Si", 0.1667, 0.6667, 0.4274], ["Si", 0.3333, 0.0, 0.4274], ["Si", 0.1667, 0.1667, 0.4274], ["Si", 0.3333, 0.5, 0.4274], ["Si", 0.5, 0.8333, 0.4274], ["Si", 0.5, 0.3333, 0.4274], ["Si", 0.6667, 0.6667, 0.4274], ["Si", 0.8333, 0.0, 0.4274], ["Si", 0.6667, 0.1667, 0.4274], ["Si", 0.8333, 0.5, 0.4274], ["Si", 0.0, 0.8333, 0.4274], ["Si", 0.0, 0.3333, 0.4274], ["C", 1.0, 0.5, 0.414], ["C", 0.1667, 0.8333, 0.414], ["C", 0.0, 0.0, 0.414], ["C", 0.1667, 0.3333, 0.414], ["C", 0.3333, 0.6667, 0.414], ["C", 0.3333, 0.1667, 0.414], ["C", 0.5, 0.5, 0.414], ["C", 0.6667, 0.8333, 0.414], ["C", 0.5, 1.0, 0.414], ["C", 0.6667, 0.3333, 0.414], ["C", 0.8333, 0.6667, 0.414], ["C", 0.8333, 0.1667, 0.414], ["Si", 1.0, 0.5, 0.3732], ["Si", 0.1667, 0.8333, 0.3732], ["Si", 0.0, 0.0, 0.3732], ["Si", 0.1667, 0.3333, 0.3732], ["Si", 0.3333, 0.6667, 0.3732], ["Si", 0.3333, 0.1667, 0.3732], ["Si", 0.5, 0.5, 0.3732], ["Si", 0.6667, 0.8333, 0.3732], ["Si", 0.5, 1.0, 0.3732], ["Si", 0.6667, 0.3333, 0.3732], ["Si", 0.8333, 0.6667, 0.3732], ["Si", 0.8333, 0.1667, 0.3732], ["C", 0.1667, 0.6667, 0.3596], ["C", 0.3333, 0.0, 0.3596], ["C", 0.1667, 0.1667, 0.3596], ["C", 0.3333, 0.5, 0.3596], ["C", 0.5, 0.8333, 0.3596], ["C", 0.5, 0.3333, 0.3596], ["C", 0.6667, 0.6667, 0.3596], ["C", 0.8333, 0.0, 0.3596], ["C", 0.6667, 0.1667, 0.3596], ["C", 0.8333, 0.5, 0.3596], ["C", 0.0, 0.8333, 0.3596], ["C", 0.0, 0.3333, 0.3596], ["H", 0.1667, 0.6667, 0.3366], ["H", 0.3333, 0.0, 0.3366], ["H", 0.1667, 0.1667, 0.3366], ["H", 0.3333, 0.5, 0.3366], ["H", 0.5, 0.8333, 0.3366], ["H", 0.5, 0.3333, 0.3366], ["H", 0.6667, 0.6667, 0.3366], ["H", 0.8333, 0.0, 0.3366], ["H", 0.6667, 0.1667, 0.3366], ["H", 0.8333, 0.5, 0.3366], ["H", 0.0, 0.8333, 0.3366], ["H", 0.0, 0.3333, 0.3366], ["Si", 0.9953, 0.5015, 0.9993], ["Si", 0.1712, 0.8285, 0.999], ["Si", 0.9978, 0.9965, 0.0001], ["Si", 0.1601, 0.3248, 0.0001], ["Si", 0.327, 0.6546, 0.9988], ["Si", 0.3341, 0.157, 0.9994], ["Si", 0.492, 0.4895, 0.9995], ["Si", 0.663, 0.8322, 0.9999], ["Si", 0.5027, 0.9983, 0.0002], ["Si", 0.6671, 0.337, 0.0004], ["Si", 0.831, 0.6681, 0.0008], ["Si", 0.832, 0.1641, 0.0001], ["C", 0.1653, 0.6617, 0.0134], ["C", 0.3335, 0.9942, 0.0138], ["C", 0.1667, 0.1617, 0.0128], ["C", 0.329, 0.4927, 0.0135], ["C", 0.4947, 0.8269, 0.0127], ["C", 0.4968, 0.3276, 0.014], ["C", 0.6605, 0.6625, 0.0128], ["C", 0.8316, 0.9974, 0.0146], ["C", 0.6672, 0.1674, 0.0132], ["C", 0.8323, 0.5012, 0.0142], ["C", 0.0028, 0.8319, 0.0128], ["C", 0.9973, 0.333, 0.0127], ["Si", 0.1665, 0.6658, 0.054], ["Si", 0.3332, 0.9988, 0.0542], ["Si", 0.1669, 0.1657, 0.0539], ["Si", 0.3325, 0.4988, 0.0541], ["Si", 0.4986, 0.8317, 0.0538], ["Si", 0.4991, 0.3322, 0.0542], ["Si", 0.665, 0.6658, 0.0539], ["Si", 0.833, 0.9995, 0.0544], ["Si", 0.6668, 0.1669, 0.054], ["Si", 0.8334, 0.5003, 0.0544], ["Si", 0.001, 0.8334, 0.0538], ["Si", 0.9994, 0.3336, 0.0539], ["C", 0.1667, 0.5, 0.0676], ["C", 0.3333, 0.8333, 0.0676], ["C", 0.1667, 1.0, 0.0676], ["C", 0.3333, 0.3333, 0.0676], ["C", 0.5, 0.6667, 0.0676], ["C", 0.5, 0.1667, 0.0676], ["C", 0.6667, 0.5, 0.0676], ["C", 0.8333, 0.8333, 0.0676], ["C", 0.6667, 1.0, 0.0676], ["C", 0.8333, 0.3333, 0.0676], ["C", 0.0, 0.6667, 0.0676], ["C", 0.0, 0.1667, 0.0676], ["Si", 0.1667, 0.5, 0.1084], ["Si", 0.3333, 0.8333, 0.1084], ["Si", 0.1667, 1.0, 0.1084], ["Si", 0.3333, 0.3333, 0.1084], ["Si", 0.5, 0.6667, 0.1084], ["Si", 0.5, 0.1667, 0.1084], ["Si", 0.6667, 0.5, 0.1084], ["Si", 0.8333, 0.8333, 0.1084], ["Si", 0.6667, 1.0, 0.1084], ["Si", 0.8333, 0.3333, 0.1084], ["Si", 0.0, 0.6667, 0.1084], ["Si", 0.0, 0.1667, 0.1084], ["C", 0.1667, 0.6667, 0.122], ["C", 0.3333, 0.0, 0.122], ["C", 0.1667, 0.1667, 0.122], ["C", 0.3333, 0.5, 0.122], ["C", 0.5, 0.8333, 0.122], ["C", 0.5, 0.3333, 0.122], ["C", 0.6667, 0.6667, 0.122], ["C", 0.8333, 0.0, 0.122], ["C", 0.6667, 0.1667, 0.122], ["C", 0.8333, 0.5, 0.122], ["C", 0.0, 0.8333, 0.122], ["C", 0.0, 0.3333, 0.122], ["Si", 0.1667, 0.6667, 0.1627], ["Si", 0.3333, 0.0, 0.1627], ["Si", 0.1667, 0.1667, 0.1627], ["Si", 0.3333, 0.5, 0.1627], ["Si", 0.5, 0.8333, 0.1627], ["Si", 0.5, 0.3333, 0.1627], ["Si", 0.6667, 0.6667, 0.1627], ["Si", 0.8333, 0.0, 0.1627], ["Si", 0.6667, 0.1667, 0.1627], ["Si", 0.8333, 0.5, 0.1627], ["Si", 0.0, 0.8333, 0.1627], ["Si", 0.0, 0.3333, 0.1627], ["C", 1.0, 0.5, 0.1761], ["C", 0.1667, 0.8333, 0.1761], ["C", 0.0, 0.0, 0.1761], ["C", 0.1667, 0.3333, 0.1761], ["C", 0.3333, 0.6667, 0.1761], ["C", 0.3333, 0.1667, 0.1761], ["C", 0.5, 0.5, 0.1761], ["C", 0.6667, 0.8333, 0.1761], ["C", 0.5, 1.0, 0.1761], ["C", 0.6667, 0.3333, 0.1761], ["C", 0.8333, 0.6667, 0.1761], ["C", 0.8333, 0.1667, 0.1761], ["Si", 1.0, 0.5, 0.2169], ["Si", 0.1667, 0.8333, 0.2169], ["Si", 0.0, 0.0, 0.2169], ["Si", 0.1667, 0.3333, 0.2169], ["Si", 0.3333, 0.6667, 0.2169], ["Si", 0.3333, 0.1667, 0.2169], ["Si", 0.5, 0.5, 0.2169], ["Si", 0.6667, 0.8333, 0.2169], ["Si", 0.5, 1.0, 0.2169], ["Si", 0.6667, 0.3333, 0.2169], ["Si", 0.8333, 0.6667, 0.2169], ["Si", 0.8333, 0.1667, 0.2169], ["C", 0.1667, 0.6667, 0.2304], ["C", 0.3333, 0.0, 0.2304], ["C", 0.1667, 0.1667, 0.2304], ["C", 0.3333, 0.5, 0.2304], ["C", 0.5, 0.8333, 0.2304], ["C", 0.5, 0.3333, 0.2304], ["C", 0.6667, 0.6667, 0.2304], ["C", 0.8333, 0.0, 0.2304], ["C", 0.6667, 0.1667, 0.2304], ["C", 0.8333, 0.5, 0.2304], ["C", 0.0, 0.8333, 0.2304], ["C", 0.0, 0.3333, 0.2304], ["H", 0.1667, 0.6667, 0.2535], ["H", 0.3333, 0.0, 0.2535], ["H", 0.1667, 0.1667, 0.2535], ["H", 0.3333, 0.5, 0.2535], ["H", 0.5, 0.8333, 0.2535], ["H", 0.5, 0.3333, 0.2535], ["H", 0.6667, 0.6667, 0.2535], ["H", 0.8333, 0.0, 0.2535], ["H", 0.6667, 0.1667, 0.2535], ["H", 0.8333, 0.5, 0.2535], ["H", 0.0, 0.8333, 0.2535], ["H", 0.0, 0.3333, 0.2535], ["N", 0.0921, 0.1036, 0.8236], ["Al", 0.4287, 0.065, 0.7748], ["Si", 0.3522, 0.8373, 0.8231], ["Si", 0.8604, 0.0327, 0.6404], ["N", 0.5026, 0.2938, 0.9146], ["N", 0.015, 0.7208, 0.7502], ["Si", 0.3026, 0.4549, 0.9486], ["Si", 0.6119, 0.8274, 0.8067], ["Si", 0.9653, 0.649, 0.6419], ["N", 0.1449, 0.7869, 0.6309], ["N", 0.1907, 0.369, 0.7232], ["N", 0.5578, 0.6701, 0.8249], ["N", 0.4745, 0.1355, 0.6793], ["Si", 0.0982, 0.4645, 0.7292], ["Si", 0.0251, 0.2908, 0.7774], ["Si", 0.6883, 0.0851, 0.8219], ["Al", 0.5723, 0.3751, 0.7325], ["N", 0.9794, 0.9946, 0.9626], ["N", 0.518, 0.0013, 0.9626], ["Al", 0.1996, 0.8957, 0.8802], ["Si", 0.4952, 0.3158, 0.9501], ["N", 0.3305, 0.6667, 0.6275], ["Si", 0.321, 0.8135, 0.6433], ["N", 0.6314, 0.2361, 0.7296], ["N", 0.8869, 0.0283, 0.6779], ["N", 0.9665, 0.4174, 0.8811], ["N", 0.2099, 0.8259, 0.9618], ["N", 0.7189, 0.8656, 0.6277], ["Si", 0.1404, 0.2796, 0.8313], ["Si", 0.1235, 0.5416, 0.8004], ["N", 0.8534, 0.9757, 0.8695], ["Si", 0.3041, 0.6356, 0.6925], ["Si", 0.4725, 0.144, 0.6425], ["Al", 0.4573, 0.6551, 0.756], ["N", 0.6792, 0.0316, 0.9112], ["Si", 0.6712, 0.0071, 0.9486], ["Si", 0.7852, 0.6407, 0.6943], ["N", 0.8487, 0.1765, 0.7619], ["N", 0.3585, 0.201, 0.7832], ["N", 0.394, 0.7051, 0.7246], ["N", 0.9147, 0.4251, 0.7292], ["N", 0.8179, 0.8426, 0.9148], ["N", 0.8374, 0.7281, 0.8305], ["N", 0.7775, 0.4217, 0.7722], ["Si", 0.8247, 0.5254, 0.9493], ["N", 0.8178, 0.5245, 0.9124], ["N", 0.0225, 0.708, 0.8693], ["Si", 0.749, 0.9199, 0.702], ["N", 0.9461, 0.4791, 0.6299], ["N", 0.0729, 0.9362, 0.7787], ["N", 0.5991, 0.8252, 0.7699], ["Si", 0.9438, 0.6469, 0.836], ["Si", 0.9197, 0.1651, 0.8759], ["Si", 0.195, 0.1971, 0.6372], ["Al", 0.3661, 0.7852, 0.8896], ["N", 0.5278, 0.5615, 0.6277], ["N", 0.5404, 0.9166, 0.8238], ["Si", 0.8152, 0.3368, 0.8599], ["N", 0.4514, 0.4481, 0.9626], ["Si", 0.8764, 0.554, 0.7468], ["Al", 0.9311, 0.4626, 0.6898], ["N", 0.8293, 0.4573, 0.8341], ["Si", 0.053, 0.0676, 0.6898], ["N", 0.2918, 0.6077, 0.9615], ["Al", 0.907, 0.937, 0.8308], ["N", 0.7126, 0.7357, 0.6803], ["N", 0.9878, 0.5347, 0.9621], ["N", 0.9976, 0.1481, 0.9123], ["N", 0.3318, 0.1646, 0.6271], ["N", 0.1413, 0.0264, 0.8908], ["N", 0.3203, 0.3947, 0.8222], ["Si", 0.1634, 0.6515, 0.9481], ["N", 0.7354, 0.5544, 0.7257], ["Si", 0.6576, 0.5937, 0.8368], ["N", 0.8312, 0.1674, 0.6269], ["N", 0.3638, 0.1437, 0.9624], ["N", 0.7902, 0.9793, 0.8049], ["N", 0.0238, 0.0571, 0.6264], ["Si", 0.4317, 0.3785, 0.7972], ["N", 0.5868, 0.5276, 0.8734], ["N", 0.124, 0.5417, 0.6963], ["N", 0.3023, 0.6547, 0.8102], ["N", 0.0518, 0.6574, 0.8065], ["Al", 0.5483, 0.1305, 0.9009], ["N", 0.83, 0.6757, 0.627], ["N", 0.2991, 0.8988, 0.7938], ["N", 0.7871, 0.2838, 0.6771], ["Si", 0.9676, 0.9739, 0.8979], ["N", 0.1062, 0.2768, 0.8672], ["Si", 0.6341, 0.1608, 0.6962], ["N", 0.5249, 0.7481, 0.8975], ["Si", 0.7796, 0.2864, 0.7507], ["N", 0.9093, 0.6175, 0.6773], ["Si", 0.642, 0.418, 0.8937], ["Si", 0.1191, 0.8038, 0.7822], ["Al", 0.1973, 0.2251, 0.8971], ["Al", 0.1582, 0.4625, 0.8862], ["Si", 0.3577, 0.9824, 0.9474], ["Si", 0.437, 0.8813, 0.7141], ["Si", 0.7998, 0.3012, 0.641], ["N", 0.3258, 0.5757, 0.8652], ["Si", 0.2824, 0.3236, 0.7485], ["Si", 0.694, 0.7045, 0.6418], ["N", 0.3833, 0.9812, 0.7343], ["N", 0.6706, 0.3745, 0.964], ["Si", 0.3729, 0.5724, 0.8307], ["N", 0.8357, 0.9232, 0.7345], ["N", 0.6554, 0.2827, 0.876], ["N", 0.1325, 0.2173, 0.7695], ["N", 0.1616, 0.637, 0.9109], ["Si", 0.3585, 0.528, 0.6395], ["N", 0.833, 0.1524, 0.9625], ["N", 0.5958, 0.4433, 0.8132], ["Si", 0.6964, 0.8878, 0.8977], ["N", 0.4527, 0.9803, 0.6281], ["Si", 0.9859, 0.5786, 0.8945], ["N", 0.6763, 0.8503, 0.9624], ["N", 0.6386, 0.2845, 0.6276], ["N", 0.3187, 0.8593, 0.8576], ["N", 0.0503, 0.3564, 0.8125], ["N", 0.3781, 0.2908, 0.7192], ["N", 0.4311, 0.4715, 0.765], ["Si", 0.7058, 0.3723, 0.8063], ["Si", 0.2877, 0.3586, 0.6951], ["N", 0.3688, 0.9602, 0.9104], ["N", 0.1184, 0.9917, 0.7109], ["Si", 0.7718, 0.9773, 0.7649], ["Si", 0.8232, 0.8312, 0.9512], ["N", 0.3522, 0.8047, 0.6791], ["N", 0.6273, 0.9867, 0.7044], ["N", 0.3044, 0.432, 0.9109], ["N", 0.8274, 0.6803, 0.9633], ["Si", 0.4545, 0.5692, 0.8877], ["Al", 1.0, 0.8887, 0.7419], ["Si", 0.9888, 0.1561, 0.9496], ["N", 0.1143, 0.4748, 0.7657], ["Si", 0.1674, 0.1056, 0.791], ["N", 0.1881, 0.2121, 0.6734], ["N", 0.1448, 0.307, 0.9622], ["N", 0.3568, 0.5185, 0.6763], ["Al", 0.3292, 0.0831, 0.7095], ["N", 0.806, 0.1779, 0.8499], ["N", 0.2256, 0.3621, 0.6248], ["N", 0.6292, 0.1839, 0.8025]]}, "definitions": "The barrier for holes is the channel's valence edge less the insulator's, and that for electrons is the insulator's conduction edge less the channel's. By our own rule, the glass's valence edge passes over one filled level for every 20 anions, which in oxides usually puts it 0.2 to 0.7 eV under the highest, and with nitrogen can put it further. Its conduction edge passes over up to as many empty levels that are spread over fewer than ten atoms.", "run_times": ["r²SCAN and HSE06 on the channel's crystal (8 atoms): 8 s on 16 vCPUs (Intel Xeon).", "melt, quench and vibrations of the glass with PET-MAD, 6 runs (136 atoms): 3,605 to 3,691 s each on 4 vCPUs (AMD EPYC).", "r²SCAN relaxation of the glass in the DFT code, 5 runs (136 atoms): 85 to 642 s each on 16 vCPUs (AMD EPYC, Intel Xeon).", "levels of the glass in the DFT code, once with HSE06 and twice with dielectric-dependent PBE0, 5 runs (136 atoms): 170 to 253 s each on 16 vCPUs (AMD EPYC).", "r²SCAN relaxation of the glass in the DFT code, with no result: 170 s on 16 vCPUs (AMD EPYC).", "melt and quench of the insulator on the channel with PET-MAD, 10 runs (312 atoms): 1,284 to 2,610 s each on 16 vCPUs (AMD EPYC).", "r²SCAN relaxation of the stack in the DFT code, 10 runs (408 atoms): 209 to 476 s each on 16 vCPUs (AMD EPYC, Intel Xeon)."]}